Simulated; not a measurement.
{"material": "Hf0.5Zr0.5O2 with Y on 12.5% of the cation sites and Ta on 12.5% of the cation sites, stress-free", "series": ["Hf0.5Zr0.5O2 with 4 X on cation sites and 4 Ta on cation sites, in a cell of 32 formula units, stress-free: the element X changes", "Hf0.5Zr0.5O2 with n Y on cation sites and n Ta on cation sites, in a cell of 32 formula units, stress-free: the number n changes", "Fluorite oxides with 4 Y on cation sites and 4 Ta on cation sites, in a cell of 32 formula units, stress-free: the host changes"], "method": "Plane-wave PAW DFT in our DFT code, with static nuclei, in a neutral periodic cell of 32 formula units, Hf12Zr12Y4Ta4O64. Structures were searched with the learned potential PET-MAD, which also proposed the steps, and relaxed on r²SCAN+rVV10's forces at the k-point (¼, ¼, ¼). Values in r²SCAN, PBEsol and LDA are each relaxed again in that functional, on its own lattice, and HSE06's are single points on the r²SCAN+rVV10 structures. Energies, gaps and charges are taken on four k-points that include Γ, after a search for lower electronic states, which also tries spin in the main method, and in the others if the gap is narrow. A gap is between the last filled and the first empty level there, a defect's included. The smooth cutoff is centred at 570 eV, or 510 eV in HSE06. The cell's edges are free and its angles held, but for the monoclinic phase's own. The polar phase's long axis is a, its polar and spacer layers alternate along b, and its polar axis is c. Space groups are those of the pure oxides. Each phase was tested for a plateau by relaxing its atoms further, towards 0.001 eV/Å, and then its cell if they moved, and any fall of over 0.5 meV per formula unit was kept. The cations are in one fixed quasi-random arrangement. Coordinations are Hoppe's effective ones, with their weighted bond lengths. The search for the tetragonal phase leans against forms in which Hf and Zr lose their eighth bond, and of two searches for a sevenfold phase, one that keeps it whole is preferred to one that half collapses. Two cells' levels are lined up by the mean electrostatic potential at their O atoms. There is no vibrational, surface or interface energy.", "known_errors": ["The checks against measurements give mean differences, for r²SCAN+rVV10 unless another method is named. Our marks were set beforehand. A value's is in brackets, and changes between compositions or stresses have to be within 50% of their size, with 80% going the right way.", "The polar phase's lattice constants, against measured ones of HfO2 with Ce, Y or Zr and of ZrO2: 0.6% off on 16 values (mark 1%). This met our marks.", "The HSE06 gap, against a film of Hf0.5Zr0.5O2: 6% too high on 1 value (mark 10%). This met our marks.", "The tetragonal phase's energy over the monoclinic's at 0 K, against the heats of that change in hot HfO2 and ZrO2: 28% too high on 2 values (mark 30%); the change is 98% off. This missed our marks.", "Whether the dopants with which one lab found a high remanent polarisation (Y, La, Sr, Ba, Nd, Sm and Er) favour polar over monoclinic HfO2, at 6.25%, more than those with a low one (Al, Ga, In, Mg, Co and Ni): 42 of 42 pairs go the right way. This met our marks. The order within either group wasn't tested.", "Which way HfO2's phases move with more Y, Sr, Ba, Mg or Ce, against experiment: 5 of 6 go the right way. This met our marks. The wrong one is Mg's.", "Other dopants weren't checked, nor the effects of vacancies or strain.", "VASP's r²SCAN+rVV10 differs by 6% on 23 energies (of 36 meV per formula unit on average).", "In undoped crystals, on 33 energies (of 47 meV per formula unit on average), the differences from the RPA are 6% for r²SCAN+rVV10, 33% for r²SCAN, 13% for PBEsol, 35% for LDA and 50% for HSE06.", "A doped cell's stress-free phases are searched twice, the second time harder. So a lower form may remain.", "Another quasi-random arrangement of the dopants changed 84 energies between phases by 24% on average, and 28 meV per formula unit at most."], "doubts": ["Some of these results are doubtful; see the notes after them."], "energy_over_the_polar_phase_meV_per_formula_unit": {"monoclinic (P2₁/c)": {"r²SCAN+rVV10": -21.9, "r²SCAN": -37.5, "PBEsol": -40.2, "LDA": -28.2, "HSE06": -46.7, "methods_agree_on_the_sign": "yes"}, "antipolar orthorhombic (Pbca)": {"r²SCAN+rVV10": -14.7, "r²SCAN": -10.3, "PBEsol": -11.9, "LDA": -14.3, "HSE06": -7.7, "methods_agree_on_the_sign": "yes"}, "tetragonal (P4₂/nmc)": {"r²SCAN+rVV10": 3.6, "r²SCAN": 4.6, "PBEsol": 5.5, "LDA": -2.1, "HSE06": 4.0, "methods_agree_on_the_sign": "no"}, "non-polar orthorhombic (Pbcn)": {"r²SCAN+rVV10": 61.4, "r²SCAN": 20.9, "PBEsol": 60.6, "HSE06": -2.6, "methods_agree_on_the_sign": "no among these, but there is no value in LDA"}}, "lowest_of_these": {"r²SCAN+rVV10": "monoclinic", "r²SCAN": "monoclinic", "PBEsol": "monoclinic", "LDA": "monoclinic", "HSE06": "monoclinic"}, "r²SCAN+rVV10_over_the_polar_phase_in_two_other_quasi_random_arrangements_searched_once_meV_per_formula_unit": [{"monoclinic": -34.4, "antipolar": -15.1, "tetragonal": 22.0, "Pbcn": 49.7}, {"monoclinic": -31.4, "antipolar": -15.5}], "changes": {"from": "Hf0.5Zr0.5O2, stress-free", "the monoclinic (P2₁/c) phase's energy over the polar phase's, in meV per formula unit": {"r²SCAN+rVV10": 17.0, "r²SCAN": 18.2, "PBEsol": 16.2, "LDA": 16.0, "HSE06": 18.9, "methods_agree_on_the_sign": "yes"}, "the antipolar orthorhombic (Pbca) phase's energy over the polar phase's, in meV per formula unit": {"r²SCAN+rVV10": 2.1, "r²SCAN": 2.7, "PBEsol": 2.1, "LDA": 1.6, "HSE06": 2.8, "methods_agree_on_the_sign": "too close to tell"}, "the tetragonal (P4₂/nmc) phase's energy over the polar phase's, in meV per formula unit": {"r²SCAN+rVV10": -50.3, "r²SCAN": -51.8, "PBEsol": -45.0, "LDA": -41.3, "HSE06": -50.2, "methods_agree_on_the_sign": "yes"}, "the non-polar orthorhombic (Pbcn) phase's energy over the polar phase's, in meV per formula unit": {"r²SCAN+rVV10": -26.9, "r²SCAN": -25.6, "PBEsol": -24.9, "HSE06": -22.1, "methods_agree_on_the_sign": "yes among these, but there is no value in LDA"}, "the polar phase's gap, in eV": {"r²SCAN+rVV10": -0.5, "r²SCAN": -0.49, "PBEsol": -0.45, "LDA": -0.48, "HSE06": -0.52, "methods_agree_on_the_sign": "yes"}, "the polar phase's last filled and first empty levels, in eV": {"HSE06": [0.05, -0.47]}}, "phases": {"polar orthorhombic (Pca2₁)": {"search": "PET-MAD relaxed 51 starts, of which 51 kept this phase, and r²SCAN+rVV10 refined 2.", "r²SCAN+rVV10": {"a_b_c_A": [5.261, 5.058, 5.084], "volume_per_cation_site_A3": 33.82, "by_element": {"Y": {"coordination": 6.7, "bond_A": 2.257, "bader_charge_e": 2.25}, "Hf": {"coordination": 6.7, "bond_A": 2.134, "bader_charge_e": 2.73}, "Zr": {"coordination": 6.7, "bond_A": 2.145, "bader_charge_e": 2.69}, "Ta": {"coordination": 6.4, "bond_A": 2.04, "bader_charge_e": 3.03}, "O": {"coordination": 3.3, "bond_A": 2.132, "bader_charge_e": -1.35}}, "mean_anion_shifts_from_fluorite_A": {"tetragonal_along_a": 0.354, "polar_along_c": 0.284, "antipolar_along_c": 0.28}, "rms_shift_from_the_pure_phase_A": 0.1}, "r²SCAN": {"a_b_c_A": [5.281, 5.069, 5.1]}, "PBEsol": {"a_b_c_A": [5.253, 5.052, 5.077]}, "LDA": {"a_b_c_A": [5.206, 5.014, 5.034]}, "gap_eV": {"r²SCAN+rVV10": 4.08, "r²SCAN": 4.09, "PBEsol": 3.58, "LDA": 3.57, "HSE06": 5.2}}, "monoclinic (P2₁/c)": {"search": "PET-MAD relaxed 51 starts, of which 51 kept this phase, and r²SCAN+rVV10 refined 2.", "r²SCAN+rVV10": {"a_b_c_A": [5.273, 5.119, 5.23], "angles_deg": [90.0, 90.0, 99.0], "volume_per_cation_site_A3": 34.86, "by_element": {"Y": {"coordination": 6.7, "bond_A": 2.246, "bader_charge_e": 2.23}, "Hf": {"coordination": 6.7, "bond_A": 2.131, "bader_charge_e": 2.72}, "Zr": {"coordination": 6.7, "bond_A": 2.141, "bader_charge_e": 2.68}, "Ta": {"coordination": 6.5, "bond_A": 2.043, "bader_charge_e": 3.03}, "O": {"coordination": 3.3, "bond_A": 2.131, "bader_charge_e": -1.34}}}, "r²SCAN": {"a_b_c_A": [5.323, 5.147, 5.222], "angles_deg": [90.0, 90.0, 99.3]}, "PBEsol": {"a_b_c_A": [5.29, 5.125, 5.212], "angles_deg": [90.0, 90.0, 99.5]}, "LDA": {"a_b_c_A": [5.227, 5.078, 5.182], "angles_deg": [90.0, 90.0, 99.3]}, "gap_eV": {"r²SCAN+rVV10": 3.92, "r²SCAN": 3.9, "PBEsol": 3.39, "LDA": 3.39, "HSE06": 5.02}, "last_filled_and_first_empty_levels'_shifts_from_the_polar_phase_eV": {"HSE06": [0.0, -0.19]}}, "antipolar orthorhombic (Pbca)": {"search": "PET-MAD relaxed 51 starts, of which 51 kept this phase, and r²SCAN+rVV10 refined 2.", "r²SCAN+rVV10": {"a_b_c_A": [5.245, 5.03, 5.086], "volume_per_cation_site_A3": 33.55, "by_element": {"Y": {"coordination": 6.8, "bond_A": 2.257, "bader_charge_e": 2.24}, "Hf": {"coordination": 6.8, "bond_A": 2.138, "bader_charge_e": 2.73}, "Zr": {"coordination": 6.8, "bond_A": 2.148, "bader_charge_e": 2.69}, "Ta": {"coordination": 6.7, "bond_A": 2.048, "bader_charge_e": 3.04}, "O": {"coordination": 3.3, "bond_A": 2.135, "bader_charge_e": -1.35}}}, "r²SCAN": {"a_b_c_A": [5.256, 5.044, 5.102]}, "PBEsol": {"a_b_c_A": [5.239, 5.024, 5.079]}, "LDA": {"a_b_c_A": [5.199, 4.985, 5.036]}, "gap_eV": {"r²SCAN+rVV10": 3.98, "r²SCAN": 3.98, "PBEsol": 3.49, "LDA": 3.47, "HSE06": 5.11}, "last_filled_and_first_empty_levels'_shifts_from_the_polar_phase_eV": {"HSE06": [-0.05, -0.15]}}, "tetragonal (P4₂/nmc)": {"search": "PET-MAD relaxed 51 starts, of which 51 kept this phase, and r²SCAN+rVV10 refined 2.", "r²SCAN+rVV10": {"a_b_c_A": [5.106, 5.185, 5.095], "volume_per_cation_site_A3": 33.72, "by_element": {"Y": {"coordination": 7.7, "bond_A": 2.312, "bader_charge_e": 2.27}, "Hf": {"coordination": 6.8, "bond_A": 2.147, "bader_charge_e": 2.74}, "Zr": {"coordination": 6.6, "bond_A": 2.149, "bader_charge_e": 2.7}, "Ta": {"coordination": 4.9, "bond_A": 1.953, "bader_charge_e": 3.0}, "O": {"coordination": 3.2, "bond_A": 2.133, "bader_charge_e": -1.35}}, "rms_shift_from_the_pure_phase_A": 0.21, "share_of_Hf_and_Zr_with_eight_bonds_of_those_that_vacancies_allow": 0.88}, "r²SCAN": {"a_b_c_A": [5.117, 5.211, 5.106]}, "PBEsol": {"a_b_c_A": [5.099, 5.17, 5.088]}, "LDA": {"a_b_c_A": [5.06, 5.11, 5.048]}, "gap_eV": {"r²SCAN+rVV10": 4.31, "r²SCAN": 4.34, "PBEsol": 3.78, "LDA": 3.74, "HSE06": 5.45}, "last_filled_and_first_empty_levels'_shifts_from_the_polar_phase_eV": {"HSE06": [-0.11, 0.13]}}, "non-polar orthorhombic (Pbcn)": {"search": "PET-MAD relaxed 51 starts, of which 49 kept this phase, and r²SCAN+rVV10 refined 2.", "r²SCAN+rVV10": {"a_b_c_A": [5.676, 4.983, 5.209], "volume_per_cation_site_A3": 36.83, "by_element": {"Y": {"coordination": 5.8, "bond_A": 2.227, "bader_charge_e": 2.26}, "Hf": {"coordination": 5.7, "bond_A": 2.082, "bader_charge_e": 2.73}, "Zr": {"coordination": 5.7, "bond_A": 2.094, "bader_charge_e": 2.7}, "Ta": {"coordination": 5.6, "bond_A": 1.981, "bader_charge_e": 3.04}, "O": {"coordination": 2.8, "bond_A": 2.08, "bader_charge_e": -1.35}}}, "r²SCAN": {"a_b_c_A": [5.742, 4.967, 5.244]}, "PBEsol": {"a_b_c_A": [5.7, 4.965, 5.213]}, "gap_eV": {"r²SCAN+rVV10": 4.66, "r²SCAN": 4.67, "PBEsol": 4.17, "HSE06": 5.79}, "last_filled_and_first_empty_levels'_shifts_from_the_polar_phase_eV": {"HSE06": [-0.31, 0.28]}}}, "r²SCAN+rVV10_structure_of_the_polar_phase": {"cell_A": [[10.523, 0.0, 0.0], [0.0, 10.115, 0.0], [0.0, 0.0, 10.167]], "fractional_positions": {"Y": "0.0122 0.0067 0.0029; 0.4882 0.2427 0.2530; 0.5155 0.5047 0.5011; 0.7621 0.7463 0.9980", "Hf": "0.0186 0.0073 0.5013; 0.9871 0.2407 0.7515; 0.0160 0.5061 0.5008; 0.9836 0.7410 0.2535; 0.2682 0.2377 0.4997; 0.2650 0.7413 0.5014; 0.4831 0.2411 0.7491; 0.5152 0.5083 0.9998; 0.4855 0.7407 0.2497; 0.7356 0.0113 0.7503; 0.7651 0.2437 0.9990; 0.7672 0.2374 0.4979", "Zr": "0.9877 0.2426 0.2536; 0.0125 0.5076 0.0004; 0.9823 0.7421 0.7482; 0.2363 0.0084 0.2480; 0.2347 0.0100 0.7497; 0.2644 0.2393 0.9979; 0.2329 0.5078 0.7538; 0.2655 0.7431 0.0001; 0.5175 0.0136 0.9983; 0.5151 0.0066 0.4970; 0.7366 0.0102 0.2493; 0.7663 0.7408 0.4982", "Ta": "0.2317 0.5097 0.2499; 0.4817 0.7426 0.7507; 0.7328 0.5112 0.2461; 0.7337 0.5074 0.7501", "O": "0.1352 0.1526 0.1310; 0.1187 0.1420 0.3774; 0.1326 0.1440 0.6247; 0.1233 0.1515 0.8706; 0.0675 0.4174 0.1894; 0.1859 0.4097 0.4214; 0.0664 0.4083 0.6781; 0.1826 0.4121 0.9331; 0.1393 0.6394 0.1301; 0.1152 0.6407 0.3758; 0.1356 0.6407 0.6238; 0.1142 0.6426 0.8770; 0.0761 0.9022 0.1905; 0.1858 0.9081 0.4369; 0.0690 0.9096 0.6788; 0.1951 0.9097 0.9272; 0.3770 0.1046 0.1207; 0.3660 0.0936 0.3792; 0.3838 0.1037 0.6263; 0.3711 0.1073 0.8724; 0.3100 0.3575 0.1810; 0.4311 0.3243 0.4455; 0.3169 0.3417 0.6821; 0.4334 0.3421 0.9321; 0.3833 0.6024 0.1273; 0.3551 0.6049 0.3696; 0.3875 0.6166 0.6339; 0.3657 0.6092 0.8760; 0.3241 0.8400 0.1764; 0.4364 0.8315 0.4312; 0.3210 0.8381 0.6838; 0.4417 0.8357 0.9198; 0.6381 0.1404 0.1200; 0.6259 0.1379 0.3803; 0.6333 0.1414 0.6266; 0.6157 0.1564 0.8745; 0.5786 0.4176 0.1732; 0.6915 0.4029 0.4100; 0.5761 0.4090 0.6949; 0.6892 0.4180 0.9264; 0.6320 0.6398 0.1302; 0.6246 0.6452 0.3697; 0.6408 0.6436 0.6348; 0.6059 0.6400 0.8668; 0.5708 0.9052 0.1760; 0.6831 0.9069 0.4316; 0.5638 0.8972 0.6816; 0.6815 0.9262 0.9227; 0.8789 0.1206 0.1309; 0.8711 0.1031 0.3784; 0.8857 0.1111 0.6251; 0.8603 0.1153 0.8700; 0.8182 0.3555 0.1800; 0.9361 0.3362 0.4372; 0.8142 0.3498 0.6829; 0.9378 0.3367 0.9343; 0.8820 0.6030 0.1303; 0.8648 0.5983 0.3725; 0.8797 0.6001 0.6231; 0.8637 0.5901 0.8658; 0.8277 0.8477 0.1873; 0.9374 0.8337 0.4353; 0.8164 0.8442 0.6771; 0.9377 0.8299 0.9182"}}, "notes_on_the_results": {"doubts": ["In LDA, the Pbcn phase relaxed to a structure nearer to the tetragonal phase. It ended 0.21 Å rms from the pure tetragonal phase, with 0 atoms over 0.7 Å from its sites, and 12% of the way to the polar phase."]}, "run_times": ["one phase's search with PET-MAD, and its r²SCAN+rVV10 relaxations in our DFT code, 20 runs (96 atoms): 170 to 1,093 s each on 8 vCPUs (AMD EPYC).", "tighter r²SCAN+rVV10 relaxations of the phases in our DFT code, 13 runs (96 atoms): 66 to 268 s each on 8 vCPUs (AMD EPYC, Intel Xeon).", "r²SCAN+rVV10 single points in our DFT code, with a search for lower electronic states and Bader charges (96 atoms): 1,017 s on 16 vCPUs (AMD EPYC).", "the phases, bands and saddle relaxed again in r²SCAN, in our DFT code, with steps from PET-MAD (96 atoms): 2,827 s on 8 vCPUs (AMD EPYC).", "tighter r²SCAN relaxations of the phases in our DFT code (96 atoms): 355 s on 8 vCPUs (AMD EPYC).", "r²SCAN single points in our DFT code, with a search for lower electronic states (96 atoms): 519 s on 16 vCPUs (AMD EPYC).", "the phases, bands and saddle relaxed again in PBEsol, in our DFT code, with steps from PET-MAD (96 atoms): 1,599 s on 8 vCPUs (AMD EPYC).", "tighter PBEsol relaxations of the phases in our DFT code (96 atoms): 210 s on 8 vCPUs (AMD EPYC).", "PBEsol single points in our DFT code, with a search for lower electronic states (96 atoms): 77 s on 16 vCPUs (AMD EPYC).", "the phases, bands and saddle relaxed again in LDA, in our DFT code, with steps from PET-MAD (96 atoms): 3,275 s on 8 vCPUs (AMD EPYC).", "tighter LDA relaxations of the phases in our DFT code (96 atoms): 152 s on 8 vCPUs (AMD EPYC).", "LDA single points in our DFT code, with a search for lower electronic states (96 atoms): 93 s on 16 vCPUs (AMD EPYC).", "HSE06 single points in our DFT code, with a search for lower electronic states (96 atoms): 74 s on one H200.", "r²SCAN+rVV10 single points in our DFT code, with a search for lower electronic states, 3 runs (96 atoms): 77 to 228 s each on 16 vCPUs (AMD EPYC).", "HSE06 single points in our DFT code, with a search for lower electronic states (96 atoms): 88 s on one H100."]}